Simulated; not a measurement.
{"material": "amorphous SiO₂/largely crystalline HfO₂ with an oxide layer of 50% Ac and 50% Sn", "family": "dipole layers between amorphous silica and largely crystalline hafnia", "design": {"dopant": "Ac", "codopant": "Sn", "share": 50}, "added_cations_1e14_per_cm2": {"Ac": 3.63, "Sn": 3.63}, "method": "Learned potentials made this structure. NEP89 quenched the two films, and PET-MAD relaxed them, and then, with every mass set to 25 u, melted the middle of the stack at 5000 K, held it at 3200 K for 4.5 ps, cooled it to 1400 K in 9 ps and then to 100 K, and relaxed it. r²SCAN at 500 eV (PAW, Γ point, dipole correction) then relaxed it for up to 12 steps, towards 0.12 eV/Å. Atoms tagged 0 stayed where the potentials put them, and those tagged 2 moved as one body. The undoped stacks' and crystalline oxides' values were calculated beforehand in the DFT code, with the same PAW files. A threshold shift is the vacuum step of a blank, which is the same stack with a layer of HfO₂, less this stack's.", "check_against_measurements": "This method missed its check: for six elements, differences between mean shifts were 0.32 V off, where 0.25 was allowed and predicting no change gives 0.44. That supports a large change's direction, and not its size. The other quantities are unchecked. No measured shift was compared for Ac. No measured shift was compared for Sn.", "limits": "There is no silicon channel, gate metal or fixed charge, and the layer was put at the interface by hand. The potentials have no explicit long-range electrostatics. PET-MAD's energies favour large dipoles more than r²SCAN's do, so it probably exaggerates differences between layers. The slab's free faces can set its gap. The melt's height is fixed by an assumed volume for each oxide, which the added thickness mostly repeats.", "note": "This is one small glass. Its step scatters from glass to glass by 0.6 to 1.2 V, depending on the layer, so only the mean of many is a prediction. A state's shares are as the DFT code divides it among the atoms, and another division would give other shares.", "zero_of_the_shifts": "The blank only adds HfO₂ to HfO₂, which should shift nothing, yet its vacuum step lies 0.26 ± 0.05 V from that of the stack with no layer, for an unknown cause. So the zero of these shifts is unsure by about that much, and those from the blank were mostly more negative than the measured ones.", "threshold_shift_of_all_cells_V": {"mean": -0.503, "standard_error": 0.077, "cells": 111, "mean_from_the_stack_with_no_layer": -0.244}, "r2SCAN": {"vacuum_step_hafnia_less_silica_eV": -0.699, "slab_gap_eV": 3.473, "highest_filled_state_shares": {"Si": 0.0, "O": 0.95, "Hf": 0.05, "Ac": 0.0, "Sn": 0.0}, "lowest_empty_state_shares": {"Si": 0.02, "O": 0.6, "Hf": 0.07, "Ac": 0.03, "Sn": 0.28}, "threshold_shift_V": -0.705, "largest_force_left_eV_per_angstrom": 0.056, "dopants": {"Ac": {"effective_coordination_number": 5.54, "oxygen_bond_angstrom": 2.538, "share_of_its_oxygens_on_Si": 0.38, "share_of_its_oxygens_on_Hf": 0.52}, "Sn": {"effective_coordination_number": 5.45, "oxygen_bond_angstrom": 2.052, "share_of_its_oxygens_on_Si": 0.24, "share_of_its_oxygens_on_Hf": 0.59}}, "Si_O_Si_bridges": 43, "oxygens_on_one_Si": 10, "O_O_bonds": 0}, "structure_from_the_learned_potentials": {"cell_angstrom": [10.5, 10.5, 29.0], "elements": "Si O Si O O Si Si O Si O O O O Si O Si O O O O Si O Si O O Si Si Si O O O O Si O O Si O O O Si O O O Si O Si O O O O O O O Si Si O O O O O O O Si Si Si O Si O O Si O O O Hf O O O Hf Hf O Hf O O O O O O O O O O Hf O O O Hf O O O Hf O O O O O Hf O O O Hf O Hf O Hf Hf O Hf O O O O O Hf Hf O Hf Hf O O O Hf O Hf Hf O O Hf O O O Hf O Hf Hf Ac O Sn Ac Sn O Sn O O O O O O O O O O Sn Ac O O Ac", "tags": "0000110001101111111110100001111010101101010011010100110011100000000011001221112122121221222111111121221122212212212212111222111122122112212221111111111111111111111111", "positions_angstrom": [[4.75, 7.036, 8.391], [2.42, 5.132, 5.645], [0.911, 1.338, 5.91], [9.968, 1.146, 5.141], [7.636, 9.065, 10.204], [7.388, 5.639, 9.073], [4.015, 5.354, 6.022], [6.361, 6.863, 8.601], [9.177, 10.267, 5.574], [0.011, 8.281, 9.813], [5.532, 9.946, 11.629], [8.077, 5.046, 7.743], [1.618, 2.103, 11.674], [2.952, 1.153, 11.774], [6.893, 4.42, 9.963], [0.334, 8.587, 11.416], [2.924, 4.514, 10.361], [9.403, 7.908, 12.018], [4.405, 0.374, 8.753], [2.197, 8.945, 8.74], [1.698, 4.645, 9.238], [4.184, 5.686, 7.631], [3.525, 9.628, 9.344], [8.884, 2.545, 7.855], [4.571, 6.675, 5.234], [6.017, 2.934, 5.997], [1.333, 4.062, 6.238], [6.847, 10.338, 10.862], [1.728, 8.053, 11.928], [7.706, 2.418, 18.564], [2.977, 10.409, 10.694], [9.097, 10.41, 7.214], [0.466, 3.269, 11.591], [2.568, 8.235, 5.253], [5.147, 0.82, 14.719], [8.727, 3.839, 6.882], [0.046, 10.177, 11.787], [6.712, 1.069, 9.736], [7.56, 3.459, 5.793], [8.078, 7.72, 11.0], [10.188, 4.301, 6.245], [7.989, 0.532, 11.818], [1.618, 2.688, 5.404], [0.97, 7.788, 8.606], [1.41, 6.233, 8.876], [9.502, 0.779, 11.238], [4.386, 8.223, 7.33], [9.605, 2.347, 11.69], [6.209, 0.022, 7.249], [9.657, 0.758, 9.638], [0.701, 8.116, 7.072], [10.209, 9.089, 5.053], [0.483, 3.956, 10.097], [3.026, 4.319, 14.829], [6.171, 10.5, 5.619], [0.667, 1.459, 7.509], [8.418, 6.502, 10.012], [4.081, 2.385, 11.639], [4.303, 8.056, 9.731], [5.818, 1.536, 5.158], [7.659, 10.104, 5.044], [1.819, 3.884, 7.76], [4.148, 8.184, 5.708], [5.887, 1.155, 8.359], [1.2, 8.951, 5.767], [4.926, 4.071, 5.605], [9.696, 1.158, 8.1], [5.078, 9.391, 5.118], [2.961, 4.251, 13.197], [3.718, 4.031, 11.748], [1.77, 10.483, 5.779], [5.759, 2.565, 7.568], [1.469, 4.502, 15.375], [4.285, 2.476, 23.532], [0.285, 9.479, 21.944], [10.226, 3.165, 17.842], [9.836, 6.918, 14.798], [2.96, 0.302, 18.69], [6.951, 7.726, 22.429], [1.457, 6.426, 17.801], [4.288, 5.974, 23.531], [3.142, 0.726, 23.954], [6.976, 0.55, 20.194], [5.584, 7.724, 23.902], [9.867, 2.928, 15.19], [0.287, 5.978, 21.944], [5.536, 9.478, 21.946], [9.278, 9.053, 18.56], [0.332, 4.226, 23.899], [8.061, 2.476, 22.14], [8.063, 5.976, 22.139], [1.103, 2.553, 16.333], [6.552, 9.487, 17.879], [4.553, 0.842, 19.776], [3.701, 6.025, 19.441], [1.748, 6.025, 19.631], [9.697, 0.846, 19.73], [9.417, 0.859, 16.882], [8.392, 4.226, 23.952], [8.426, 2.773, 16.668], [5.533, 2.477, 21.945], [3.143, 7.727, 23.953], [1.385, 4.137, 20.252], [5.863, 6.145, 17.773], [0.282, 2.475, 21.941], [9.537, 2.475, 23.528], [3.141, 4.226, 23.956], [1.404, 9.595, 18.138], [5.583, 4.225, 23.901], [9.54, 9.475, 23.532], [1.639, 0.675, 20.294], [9.536, 5.975, 23.529], [0.335, 0.727, 23.901], [6.408, 5.307, 16.077], [1.7, 4.226, 22.428], [2.813, 9.477, 22.142], [8.194, 0.301, 18.397], [5.536, 5.975, 21.944], [3.94, 8.934, 18.875], [6.497, 7.704, 20.27], [8.384, 4.839, 16.258], [8.394, 0.728, 23.956], [4.287, 9.476, 23.53], [6.95, 0.726, 22.43], [6.523, 4.269, 20.279], [0.258, 9.519, 19.791], [5.613, 9.479, 19.734], [1.953, 2.054, 18.15], [2.81, 2.477, 22.143], [2.814, 5.975, 22.142], [5.992, 2.396, 19.673], [5.583, 0.728, 23.903], [1.7, 0.725, 22.427], [9.951, 4.874, 14.52], [1.372, 7.838, 20.345], [8.062, 9.476, 22.148], [1.702, 7.726, 22.428], [5.038, 3.021, 18.063], [8.393, 7.723, 23.955], [0.334, 7.727, 23.9], [6.949, 4.226, 22.428], [5.058, 4.863, 11.945], [5.632, 5.973, 19.755], [0.518, 2.407, 19.591], [7.024, 3.628, 12.074], [3.258, 2.835, 15.535], [6.342, 9.837, 15.718], [10.429, 9.178, 16.127], [5.083, 2.12, 16.294], [1.4, 0.788, 15.499], [3.204, 10.425, 15.055], [6.955, 1.094, 16.592], [4.711, 8.823, 15.09], [6.454, 6.787, 14.879], [3.926, 0.474, 16.912], [6.456, 3.362, 15.491], [8.262, 5.177, 13.403], [4.126, 5.329, 15.456], [3.04, 0.209, 13.084], [6.964, 7.44, 12.167], [8.011, 9.113, 14.888], [8.075, 7.28, 13.88], [3.465, 7.342, 16.943], [2.179, 8.696, 15.333], [0.313, 4.33, 12.768], [4.104, 8.249, 12.441]]}, "structure_after_r2SCAN": {"cell_angstrom": [10.5, 10.5, 29.0], "elements": "Si O Si O O Si Si O Si O O O O Si O Si O O O O Si O Si O O Si Si Si O O O O Si O O Si O O O Si O O O Si O Si O O O O O O O Si Si O O O O O O O Si Si Si O Si O O Si O O O Hf O O O Hf Hf O Hf O O O O O O O O O O Hf O O O Hf O O O Hf O O O O O Hf O O O Hf O Hf O Hf Hf O Hf O O O O O Hf Hf O Hf Hf O O O Hf O Hf Hf O O Hf O O O Hf O Hf Hf Ac O Sn Ac Sn O Sn O O O O O O O O O O Sn Ac O O Ac", "tags": "0000110001101111111110100001111010101101010011010100110011100000000011001221112122121221222111111121221122212212212212111222111122122112212221111111111111111111111111", "positions_angstrom": [[4.75, 7.036, 8.391], [2.42, 5.132, 5.645], [0.911, 1.338, 5.91], [9.968, 1.146, 5.141], [7.639, 9.11, 10.064], [7.384, 5.633, 9.064], [4.015, 5.354, 6.022], [6.361, 6.863, 8.601], [9.177, 10.267, 5.574], [0.0, 8.345, 9.768], [5.467, 9.924, 11.487], [8.077, 5.046, 7.743], [1.554, 2.137, 11.606], [2.887, 1.179, 11.634], [6.871, 4.43, 9.947], [0.318, 8.598, 11.376], [2.909, 4.527, 10.25], [9.348, 7.934, 11.918], [4.429, 0.348, 8.736], [2.222, 8.9, 8.69], [1.648, 4.652, 9.207], [4.184, 5.686, 7.631], [3.518, 9.621, 9.322], [8.884, 2.545, 7.855], [4.571, 6.675, 5.234], [6.017, 2.934, 5.997], [1.333, 4.062, 6.238], [6.819, 10.326, 10.797], [1.696, 8.02, 11.866], [7.611, 2.394, 18.317], [2.829, 10.499, 10.516], [9.097, 10.41, 7.214], [0.39, 3.283, 11.524], [2.568, 8.235, 5.253], [5.08, 0.816, 14.456], [8.727, 3.839, 6.882], [0.018, 10.178, 11.793], [6.718, 1.113, 9.726], [7.56, 3.459, 5.793], [8.069, 7.755, 10.84], [10.188, 4.301, 6.245], [7.953, 0.482, 11.795], [1.618, 2.688, 5.404], [0.97, 7.788, 8.606], [1.352, 6.229, 8.862], [9.468, 0.768, 11.231], [4.386, 8.223, 7.33], [9.544, 2.342, 11.662], [6.209, 0.022, 7.249], [9.654, 0.752, 9.633], [0.701, 8.116, 7.072], [10.209, 9.089, 5.053], [0.427, 3.949, 10.025], [2.902, 4.306, 14.616], [6.171, 10.5, 5.619], [0.667, 1.459, 7.509], [8.468, 6.525, 9.899], [4.036, 2.393, 11.502], [4.285, 8.035, 9.716], [5.818, 1.536, 5.158], [7.659, 10.104, 5.044], [1.819, 3.884, 7.76], [4.148, 8.184, 5.708], [5.887, 1.155, 8.359], [1.2, 8.951, 5.767], [4.926, 4.071, 5.605], [9.696, 1.158, 8.1], [5.078, 9.391, 5.118], [2.819, 4.244, 12.998], [3.682, 4.034, 11.624], [1.77, 10.483, 5.779], [5.759, 2.565, 7.568], [1.364, 4.504, 15.18], [4.092, 2.403, 23.201], [0.092, 9.407, 21.613], [10.091, 3.174, 17.574], [9.724, 6.96, 14.629], [2.832, 0.277, 18.395], [6.758, 7.653, 22.098], [1.266, 6.356, 17.504], [4.095, 5.902, 23.2], [2.949, 0.654, 23.623], [6.844, 0.491, 19.878], [5.391, 7.652, 23.571], [9.73, 2.945, 14.936], [0.094, 5.905, 21.612], [5.343, 9.406, 21.614], [9.156, 9.024, 18.203], [0.139, 4.153, 23.568], [7.868, 2.403, 21.809], [7.871, 5.904, 21.808], [0.96, 2.514, 16.056], [6.43, 9.468, 17.56], [4.434, 0.816, 19.45], [3.524, 5.992, 19.116], [1.566, 5.946, 19.314], [9.563, 0.772, 19.437], [9.329, 0.889, 16.612], [8.199, 4.153, 23.62], [8.309, 2.782, 16.419], [5.34, 2.404, 21.614], [2.951, 7.654, 23.622], [1.246, 4.053, 19.945], [5.719, 6.122, 17.469], [0.089, 2.402, 21.61], [9.344, 2.402, 23.197], [2.948, 4.154, 23.625], [1.305, 9.539, 17.827], [5.39, 4.152, 23.57], [9.347, 9.402, 23.201], [1.493, 0.606, 19.976], [9.343, 5.902, 23.198], [0.142, 0.654, 23.57], [6.284, 5.316, 15.779], [1.507, 4.154, 22.097], [2.621, 9.404, 21.81], [8.088, 0.274, 18.097], [5.343, 5.903, 21.613], [3.806, 8.914, 18.591], [6.333, 7.64, 19.941], [8.249, 4.85, 16.05], [8.201, 0.655, 23.625], [4.094, 9.404, 23.199], [6.757, 0.653, 22.099], [6.357, 4.225, 19.966], [0.132, 9.448, 19.453], [5.49, 9.433, 19.415], [1.798, 2.012, 17.856], [2.618, 2.404, 21.812], [2.621, 5.902, 21.811], [5.871, 2.355, 19.36], [5.391, 0.655, 23.572], [1.507, 0.653, 22.096], [9.853, 4.927, 14.383], [1.194, 7.763, 20.017], [7.869, 9.404, 21.817], [1.509, 7.653, 22.096], [4.957, 3.034, 17.747], [8.2, 7.651, 23.624], [0.141, 7.655, 23.569], [6.756, 4.153, 22.096], [4.998, 4.879, 11.893], [5.454, 5.917, 19.436], [0.355, 2.353, 19.285], [6.947, 3.506, 12.045], [3.144, 2.823, 15.286], [6.244, 9.851, 15.457], [10.338, 9.181, 15.817], [4.983, 2.129, 15.986], [1.298, 0.779, 15.205], [3.1, 10.39, 14.82], [6.862, 1.113, 16.321], [4.631, 8.829, 14.859], [6.337, 6.837, 14.628], [3.816, 0.498, 16.636], [6.338, 3.375, 15.136], [8.17, 5.206, 13.256], [4.024, 5.323, 15.182], [2.992, 0.194, 12.892], [6.909, 7.463, 11.952], [7.887, 9.154, 14.581], [7.993, 7.291, 13.668], [3.323, 7.306, 16.703], [2.103, 8.661, 15.038], [0.211, 4.398, 12.637], [4.169, 8.076, 12.394]]}, "run_times": ["melt and quench of 2 cells with the learned potential PET-MAD, 64 runs (166 atoms): 2,729 to 7,114 s each on 4 vCPUs (AMD EPYC, Intel Xeon).", "r²SCAN relaxation, 127 runs (166 atoms): 375 to 3,554 s each on 16 vCPUs (AMD EPYC, Intel Xeon).", "HSE06 single point, 3 runs (166 atoms): 745 to 1,917 s each on 16 vCPUs (AMD EPYC, Intel Xeon)."]}